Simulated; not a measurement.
{"formula": "ZnPdF5", "space_group": "C2/c", "property": "relaxed structure and formation energy", "method": {"name": "r²SCAN", "program": "dft", "known_error": "On oxides and halides in our tests, it missed measured formation enthalpies by 0.07 eV per atom and volumes by 1% on average. Its competing phases and elements may have used any of our builds. Put on one zero, their energies agreed within 0.13 meV per atom in nine of ten, but about one magnetic run in fifty ended in another state."}, "notes": ["The hull is built from a list of measured and predicted phases of these elements, in the same method. Most of those were relaxed by a learned potential and then loosely by DFT, which in a few left the potential's cell as it was.", "In our tests the cohesive energies of 22 transition metals missed by 0.4 eV per atom on average, and a compound carries its elements' errors in proportion.", "A label such as F1 counts that element's sites, in the structure's order.", "The formation energy is relative to hcp Zn, fcc Pd (ferromagnetic in r²SCAN, unlike the real metal; the moments lower that metal by about 10 meV per Pd atom) and F₂ molecules.", "r²SCAN can choose the wrong magnetic order, or give one to a crystal that really has none."], "caution": "Some of these results are doubtful; see the notes after them.", "values": {"formation_energy_eV_per_atom": -1.888, "energy_above_hull_meV_per_atom": 70, "cohesive_energy_eV_per_atom": 3.31, "band_gap_eV": 1.23, "gap_is_direct": false, "least_direct_gap_eV": 1.3, "density_g_per_cm3": 4.61, "volume_Å3_per_atom": 13.72, "magnetic_order": "antiferromagnetic", "kind_of_order_is_decided_in_this_method": true, "net_moment_μB_per_formula_unit": 0.0, "dimensions_of_bonding": 3, "is_polar": false, "nearest_neighbours_Å": {"Zn–F": 1.94, "Pd–F": 1.95}, "neighbours": {"Zn": "5 F (2 at 1.94, 2 at 1.99 and 1 at 2.08 Å)", "Pd": "6 F (4 at 1.95 and 2 at 2.18 Å)", "F1": "1 Zn at 2.08 Å and 2 Pd at 2.18 Å", "F2": "1 Zn at 1.94 Å and 1 Pd at 1.95 Å (Zn–F–Pd 130°)", "F3": "1 Pd at 1.95 Å and 1 Zn at 1.99 Å (Pd–F–Zn 107°)"}, "shortest_distances_of_other_pairs_Å": {"Zn–Pd": 3.17}, "lowest_mixture_of_other_formulas": [{"formula": "PdF3", "space_group": "R-3", "share_of_atoms": 0.571, "formation_energy_eV_per_atom": -1.483, "structure_is_from": "our own calculations"}, {"formula": "ZnF2", "space_group": "P4_2/mnm", "share_of_atoms": 0.429, "formation_energy_eV_per_atom": -2.591, "structure_is_from": "the Materials Project"}], "energy_above_that_mixture_meV_per_atom": 70}, "structure": {"cell": {"a": 8.076, "b": 6.498, "c": 8.083, "beta": 115.07}, "sites": [["Zn", "4e", 0, 0.1062, 0.25], ["Pd", "4c", 0.25, 0.25, 0], ["F", "4e", 0, 0.7865, 0.25], ["F", "8f", 0.1148, 0.2985, 0.1477], ["F", "8f", 0.1994, 0.0442, 0.4941]], "relaxed_in": "r²SCAN", "before_relaxation": {"source": "a calculated one from the Alexandria database", "space_group": "C2/c", "cell": {"a": 8.219, "b": 6.84, "c": 8.235, "beta": 115.9}, "sites": [["Zn", "4e", 0, 0.0969, 0.25], ["Pd", "4c", 0.25, 0.25, 0], ["F", "4e", 0, 0.7824, 0.25], ["F", "8f", 0.1138, 0.2819, 0.1469], ["F", "8f", 0.2087, 0.0363, 0.4892]]}}, "notes_on_the_results": {"notes": ["DFT reaches this structure both by itself and after a learned potential has taken the relaxation's first steps. No distortion of lower symmetry was looked for, except any that an order of spins or orbitals brings, so the crystal may be unstable against one.", "Through its 5 F, Zn shares edges with 2 Pd, and corners with 2 Pd. Through its 6 F, Pd shares edges with 2 Zn, and corners with 2 Zn and 2 Pd (Pd–F–Pd 168°).", "Another structure of this formula, one built by analogy with a form of ZnNiF₅, in space group P-1, lies 10 meV per atom below the crystal. That structure has a formation energy of −1.898 eV per atom and 13.1 Å³ per atom, and is listed with 14 atoms in its primitive cell. On its own mesh of k-points, that structure's gap is 1.0 eV in r²SCAN (a full calculation may find another magnetic order, and a gap that differs by about 1 eV).", "The relaxed crystal is itself among the listed phases, one from Alexandria.", "The band gap is indirect, from the zone-boundary point k = (0.5, 0.5, 0) to the zone-boundary point k = (1, 0, 0). The least direct gap lies at a point near k = (0.76, 0.04, −0.25). Here k is in the reciprocal axes of the conventional cell.", "Without a U, the gap in r²SCAN of a compound with moments on an open d shell can be several times too narrow."]}, "run_times": {"relaxation_and_ground_state": ["The learned potential PET-MAD, first guess at the structure, which DFT may not use (14 atoms): 15 s on 4 vCPUs (AMD EPYC).", "r²SCAN single point, 5 runs (14 atoms): from 10 s (120 k-points, light settings) to 22 s (48 k-points, spin-polarised) on 4 vCPUs (AMD EPYC), summing to 70 s.", "r²SCAN single point, 18 runs: from 7 s (14 atoms, 128 k-points, spin-polarised, light settings) to 33 s (14 atoms, 480 k-points, spin-polarised) on 16 vCPUs (AMD EPYC), summing to 5.0 min.", "r²SCAN relaxation, 7 runs (14 atoms, spin-polarised): from 14 s (75 k-points, 7 steps) to 34 s (192 k-points, 8 steps) on 16 vCPUs (AMD EPYC), summing to 2.7 min.", "r²SCAN single point with band energies, 3 runs (14 atoms, 192 k-points, spin-polarised): from 17 s (bands at 34 k-points) to 42 s (bands at 214 k-points) on 16 vCPUs (AMD EPYC), summing to 96 s.", "Together these used 2.6 vCPU-hours."]}}